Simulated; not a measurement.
{"formula": "FrRb3Au4", "space_group": "R-3m", "property": "relaxed structure and formation energy", "method": {"name": "r²SCAN", "program": "our DFT code", "known_error": "On alloys and other crystals with few anions or none in our tests, it missed measured formation enthalpies by 0.05 eV per atom and volumes by 1.5% on average."}, "notes": ["A learned potential took the relaxation's first steps, and DFT finished it. No distortion of lower symmetry was looked for, except any that an order of spins or orbitals brings, so the crystal may be unstable against one.", "The values with spin–orbit coupling rest on a further run, with no atom moved. All the others leave it out. In our tests on six compounds, our DFT code and VASP differed by 0.01 eV per atom on average in the coupling's effect on the formation energy.", "The hull is built from a list of measured and predicted phases of these elements, in the same method. Most of those were relaxed by a learned potential and then loosely by DFT, which in a few left the potential's cell as it was.", "A label such as Rb1 counts that element's sites, in the structure's order.", "Our list of phases has no other structure of this formula, so none was compared.", "Nearly all the compounds of Fr from which the hull is built are copies of like elements' compounds, so a missing competing phase is likelier than usual.", "Francium has no stable isotope, so this crystal is radioactive.", "In an intermetallic compound, boride, carbide or silicide of a transition metal, the gap in r²SCAN can be too wide as well as too narrow."], "values": {"formation_energy_eV_per_atom": -0.295, "energy_above_hull_meV_per_atom": 28, "band_gap_eV": 0.74, "gap_is_direct": false, "least_direct_gap_eV": 1.95, "density_g_per_cm3": 7.28, "volume_Å3_per_atom": 36.13, "magnetic_order": "none", "formation_energy_with_spin_orbit_eV_per_atom": -0.239, "band_gap_with_spin_orbit_eV": 0.71, "least_direct_gap_with_spin_orbit_eV": 1.5, "dimensions_of_bonding": 3, "is_polar": false, "nearest_neighbours_Å": {"Rb–Au": 3.51, "Fr–Au": 3.64}, "neighbours": {"Fr": "8 Au (6 at 3.64 and 2 at 3.69 Å) and 6 Rb at 4.18 Å", "Rb1": "8 Au (2 at 3.51 and 6 at 3.58 Å) and 6 Rb at 4.15 Å", "Rb2": "8 Au at 3.52 to 3.75 Å, 3 Rb at 4.15 Å and 3 Fr at 4.18 Å", "Au1": "7 Rb (1 at 3.52, 3 at 3.58 and 3 at 3.62 Å) and 1 Fr at 3.69 Å", "Au2": "5 Rb (1 at 3.51, 3 at 3.58 and 1 at 3.75 Å) and 3 Fr at 3.64 Å"}, "lowest_mixture_of_other_formulas": [{"formula": "RbAu", "space_group": "Cmcm", "share_of_atoms": 0.75, "formation_energy_eV_per_atom": -0.326, "structure_is_from": "Alexandria"}, {"formula": "FrAu", "space_group": "Cmcm", "share_of_atoms": 0.25, "formation_energy_eV_per_atom": -0.313, "structure_is_by_analogy": true}], "energy_above_that_mixture_meV_per_atom": 28}, "structure": {"cell": {"a": 5.882, "c": 28.943}, "sites": [["Fr", "3a", 0, 0, 0], ["Rb", "3b", 0, 0, 0.5], ["Rb", "6c", 0, 0, 0.2491], ["Au", "6c", 0, 0, 0.1277], ["Au", "6c", 0, 0, 0.3786]], "relaxed_in": "r²SCAN", "before_relaxation": {"source": "a guess, made by putting other elements into another crystal's structure, with its cell estimated from like compounds, by learned potentials and a fit to DFT's volumes", "space_group": "R-3m", "cell": {"a": 5.857, "c": 28.722}, "sites": [["Fr", "3a", 0, 0, 0], ["Rb", "3b", 0, 0, 0.5], ["Rb", "6c", 0, 0, 0.2495], ["Au", "6c", 0, 0, 0.1275], ["Au", "6c", 0, 0, 0.3779]]}}, "notes_on_the_results": {"notes": ["The formation energy is relative to bcc Fr (a calculated form, as the solid has never been made), bcc Rb and fcc Au.", "The RbAu in the mixture lies 24 meV per atom below a measured form, which is in space group Pm-3m (COD 1517938).", "The relaxed crystal is itself among the listed phases, one built by analogy with a form of CsRb₃Au₄.", "No moments survive from a start with parallel spins.", "The band gap is indirect, from Γ to the zone-boundary point k = (0, 0.5, 1). The least direct gap lies at Γ. Here k is in the reciprocal axes of the conventional cell."]}, "run_times": {"relaxation_and_ground_state": ["The learned potential PET-MAD, first guess at the structure, which DFT may not use (8 atoms): 21 s on 4 vCPUs (Intel Xeon).", "Our DFT code, r²SCAN single point, 3 runs (8 atoms): from 8 s (49 k-points) to 14 s (32 k-points, spin-polarised) on 4 vCPUs (AMD EPYC), summing to 34 s.", "Our DFT code, r²SCAN relaxation (8 atoms, 64 k-points, 6 steps): 51 s on 4 vCPUs (AMD EPYC).", "Our DFT code, r²SCAN relaxation (8 atoms, 196 k-points, 4 steps): 25 s on 16 vCPUs (Intel Xeon).", "Our DFT code, r²SCAN single point with band energies, 2 runs (8 atoms, 108 k-points): 14 s (bands at 8 k-points) and 18 s (bands at 69 k-points) on 4 vCPUs (AMD EPYC).", "Our DFT code, r²SCAN+SOC single point with band energies (8 atoms, 49 k-points, bands at 10 k-points): 44 s on 16 vCPUs (Intel Xeon).", "Together these used 28 vCPU-minutes."]}}